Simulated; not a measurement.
{"formula": "ZrZn3", "space_group": "P6_3/mmc", "property": "electric field gradients and quadrupole couplings", "method": {"name": "r²SCAN", "program": "dft", "known_error": "In our tests on 74 crystals, 83 quadrupole couplings of various elements lay typically 10% from the measured ones, and within 25% four times in five, though small ones can be far off."}, "notes": ["The gradients are for atoms at rest. Vzz is the tensor's principal value of largest size. A coupling is the size of eQVzz/h, for the isotope's tabulated quadrupole moment Q (Stone, IAEA, INDC(NDS)-0833, 2021)."], "caution": "Some of these results are doubtful; see the notes after them.", "values": {"sites": {"Zr": {"Vzz_1e21_V_per_m2": 4.67, "asymmetry": 0.05, "isotope": "91Zr", "quadrupole_coupling_size_MHz": 19.9, "highest_NQR_line_MHz": 5.95}, "Zn": {"Vzz_1e21_V_per_m2": 4.47, "asymmetry": 0.68, "Vzz_axis": "at right angles to c", "isotope": "67Zn", "quadrupole_coupling_size_MHz": 13.2, "highest_NQR_line_MHz": 3.68}}}, "structure": {"cell": {"a": 5.856, "c": 4.314}, "sites": [["Zr", "2c", "1/3", "2/3", 0.25], ["Zn", "6h", 0.8439, 0.6878, 0.25]], "relaxed_in": "r²SCAN", "starting_structure": "a calculated one from the Open Quantum Materials Database"}, "ground_state": {"method": "r²SCAN", "program": "dft", "energy_above_hull_meV_per_atom": 0, "magnetic_order": "none"}, "notes_on_the_results": {"notes": ["At Zr, a coarser mesh of k-points may change the gradient by up to a quarter, or by 0.04 × 10²¹ V/m² where it is small.", "The remaining notes are on the crystal's structure and ground state.", "The crystal's relaxation began in space group Cmcm with 8 atoms in the primitive cell, and ended within 0.03 Å of the higher symmetry of space group P6_3/mmc."]}, "run_times": {"this_property": ["r²SCAN single point with electric field gradients, 2 runs (8 atoms): 9 s (1,536 k-points) and 13 s (3,136 k-points) on 16 vCPUs (AMD EPYC)."]}}